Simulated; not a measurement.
{"formula": "Fe3PdP2", "space_group": "Pmc2_1", "property": "orbital make-up of the electronic states", "method": {"name": "r²SCAN, with Löwdin's projections of the states", "program": "our DFT code", "known_error": "In our tests on 61 crystals, our DFT code and VASP agreed within 0.05 eV on a centre and 1 point on a share nine times in ten, but another choice of orbitals often changes a share by 10 to 60% of itself, and typically moves a centre by 0.1 eV, or by 0.3 for an early metal's d and 0.7 for a metal's p."}, "notes": ["Our DFT code projects the states on free atoms' orbitals, made orthogonal by Löwdin's method, and our own script averages over energy, so counts and shares are approximate.", "A shell's centre is the mean energy of the middle 80% of its filled states, over all its element's atoms, and its marks are the means around their 10% and 90% points. Its count includes its share of the bonds, so a formally empty shell has one too.", "Energies are from the Fermi level, and states are counted down to −12 eV, or −17 for P 3p. A shell may have gaps between its marks, so its centre is a mean and needn't be a level. Weight in a distant band can pull a mark far out, and the centre too.", "Densities of states are of both spins, and are converged to about 5%, except beside narrow peaks and in dips. Those at the Fermi level are averaged over about 0.1 eV, so beside a steep edge they take in its tail.", "The rest of the states lies in shells that aren't named, such as most elements' outer s, or in no orbital, as between the atoms. Most metals' empty p shells aren't projected on, so their neighbours' counts and shares take in part of that weight.", "The remaining notes are on the crystal's structure and ground state.", "r²SCAN puts the magnetic metals Cr, Fe and Co too low in energy beside many of their compounds, so one that has been made can seem unstable, most of all where that element is among its competing phases.", "r²SCAN can give a metal moments that are too large, or that the real one lacks, and can choose the wrong order."], "structure": {"cell": {"a": 3.638, "b": 6.557, "c": 5.963}, "sites": [["Fe", "2a", 0, 0.0862, 0], ["Fe", "2a", 0, 0.3124, 0.3792], ["Fe", "2b", 0.5, 0.1827, 0.6686], ["Pd", "2b", 0.5, 0.4122, 0.0499], ["P", "2a", 0, 0.3575, 0.7515], ["P", "2b", 0.5, 0.1188, 0.3057]], "relaxed_in": "r²SCAN", "starting_structure": "a guess, made by putting other elements into another crystal's structure, and relaxing or resizing it with learned potentials"}, "values": {"filled_shells": {"Fe 3d": {"electrons_per_atom": 6.9, "centre_eV": -2.41, "lower_mark_eV": -5.2, "upper_mark_eV": -0.6}, "Pd 4d": {"electrons_per_atom": 9.1, "centre_eV": -3.83, "lower_mark_eV": -6.2, "upper_mark_eV": -1.7}, "P 3p": {"electrons_per_atom": 3.7, "centre_eV": -5.46, "lower_mark_eV": -7.5, "upper_mark_eV": -2.1}}, "states_at_the_fermi_level_per_eV_per_atom": 0.25, "mean_states_per_eV_per_atom_in_ranges_from_the_fermi_level": {"−1.5 to 0 eV": 0.94, "−0.3 to 0 eV": 0.55, "0 to 0.3 eV": 0.21, "0 to 1.5 eV": 0.63}, "shares_at_the_fermi_level_percent": {"Fe 3d": 73, "P 3p": 10, "Pd 4d": 8, "the rest": 10}, "states_at_the_fermi_level_per_eV_per_atom_of_its_element": {"Fe 3d": 0.36, "Pd 4d": 0.12, "P 3p": 0.076}}, "ground_state": {"method": "r²SCAN", "program": "our DFT code", "energy_above_hull_meV_per_atom": 52, "magnetic_order": "antiferromagnetic"}, "notes_on_the_results": {"notes": ["Within 1.5 eV of the Fermi level the density of states, per eV and atom and averaged over about 0.1 eV, is highest (1.30) at −1.30 eV. Within 1.5 eV of the Fermi level it is lowest (0.18) at +0.10 eV."]}, "run_times": {"this_property": ["Our DFT code, r²SCAN single point with density of states (24 atoms, 180 k-points, 990-point k-mesh for the density of states, spin-polarised): 2.5 min on 16 vCPUs (AMD EPYC)."]}}